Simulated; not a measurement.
{"material": "amorphous SiO₂/largely crystalline HfO₂ with an oxide layer of 75% B and 25% Zr", "family": "dipole layers between amorphous silica and largely crystalline hafnia", "design": {"dopant": "B", "codopant": "Zr", "share": 25}, "added_cations_1e14_per_cm2": {"B": 5.44, "Zr": 1.81}, "method": "Learned potentials made this structure. NEP89 quenched the two films, and PET-MAD relaxed them, and then, with every mass set to 25 u, melted the middle of the stack at 5000 K, held it at 3200 K for 4.5 ps, cooled it to 1400 K in 9 ps and then to 100 K, and relaxed it. r²SCAN at 500 eV (PAW, Γ point, dipole correction) then relaxed it for up to 12 steps, towards 0.12 eV/Å. Atoms tagged 0 stayed where the potentials put them, and those tagged 2 moved as one body. The undoped stacks' and crystalline oxides' values were calculated beforehand in the DFT code, with the same PAW files. A threshold shift is the vacuum step of a blank, which is the same stack with a layer of HfO₂, less this stack's.", "check_against_measurements": "This method missed its check: for six elements, differences between mean shifts were 0.32 V off, where 0.25 was allowed and predicting no change gives 0.44. That supports a large change's direction, and not its size. The other quantities are unchecked. No measured shift was compared for B. No measured shift was compared for Zr.", "limits": "There is no silicon channel, gate metal or fixed charge, and the layer was put at the interface by hand. The potentials have no explicit long-range electrostatics. PET-MAD's energies favour large dipoles more than r²SCAN's do, so it probably exaggerates differences between layers. The slab's free faces can set its gap. The melt's height is fixed by an assumed volume for each oxide, which the added thickness mostly repeats.", "note": "This is one small glass. Its step scatters from glass to glass by 0.6 to 1.2 V, depending on the layer, so only the mean of many is a prediction. A state's shares are as the DFT code divides it among the atoms, and another division would give other shares.", "zero_of_the_shifts": "The blank only adds HfO₂ to HfO₂, which should shift nothing, yet its vacuum step lies 0.26 ± 0.05 V from that of the stack with no layer, for an unknown cause. So the zero of these shifts is unsure by about that much, and those from the blank were mostly more negative than the measured ones. This layer's mean shift is negative from the blank and positive from the stack with no layer, so the calculation doesn't show which way it moves a threshold.", "threshold_shift_of_all_cells_V": {"mean": -0.006, "standard_error": 0.083, "cells": 126, "mean_from_the_stack_with_no_layer": 0.252}, "r2SCAN": {"vacuum_step_hafnia_less_silica_eV": -1.774, "slab_gap_eV": 4.292, "highest_filled_state_shares": {"O": 0.93, "Si": 0.0, "Hf": 0.03, "B": 0.02, "Zr": 0.02}, "lowest_empty_state_shares": {"O": 0.39, "Si": 0.0, "Hf": 0.61, "B": 0.0, "Zr": 0.0}, "threshold_shift_V": 0.215, "largest_force_left_eV_per_angstrom": 0.066, "dopants": {"B": {"effective_coordination_number": 2.96, "oxygen_bond_angstrom": 1.369, "share_of_its_oxygens_on_Si": 0.07, "share_of_its_oxygens_on_Hf": 0.43}, "Zr": {"effective_coordination_number": 5.18, "oxygen_bond_angstrom": 2.093, "share_of_its_oxygens_on_Si": 0.2, "share_of_its_oxygens_on_Hf": 0.4}}, "Si_O_Si_bridges": 46, "oxygens_on_one_Si": 4, "O_O_bonds": 0}, "structure_from_the_learned_potentials": {"cell_angstrom": [10.5, 10.5, 29.0], "elements": "O O Si O O O O Si Si O O Si O O O Si O O Si Si Si O O Si O O O Si O O Si Si O O O O O Si Si O O O Si Si O O Si O O Si O O O O O O O O O Si O Si Si O O O O Si Si O O Si O Hf O Hf O Hf Hf O O Hf Hf O O O O Hf O O O O O O O Hf O Hf O Hf O Hf O O Hf O O Hf O O O Hf O Hf O O O O O Hf O O O Hf O O O O Hf Hf O Hf Hf Hf O O O Hf O O O O O Hf B B O O Zr O B B O O O O O O O B B Zr O O O", "tags": "011101000101001110010010000011001100010010101110111010100001101011110111112211121121222211222112111112122111222222221111121112121221121222211222111111111111111111111", "positions_angstrom": [[2.293, 9.936, 7.277], [7.918, 0.457, 9.786], [4.723, 7.788, 11.937], [1.537, 6.858, 12.128], [10.026, 10.475, 7.482], [9.656, 5.85, 12.265], [7.614, 9.796, 6.173], [3.198, 8.731, 6.682], [0.568, 2.601, 8.75], [5.372, 0.526, 10.714], [9.346, 1.275, 5.385], [2.917, 10.024, 12.476], [1.461, 1.271, 8.758], [9.196, 4.045, 5.517], [5.369, 2.791, 12.105], [6.359, 6.12, 9.965], [7.922, 6.612, 14.061], [6.15, 9.936, 8.329], [1.002, 10.329, 8.176], [6.679, 3.598, 11.608], [3.392, 6.002, 7.559], [3.493, 7.612, 7.835], [7.263, 4.574, 12.742], [0.441, 7.893, 5.882], [5.853, 1.203, 6.367], [0.282, 7.858, 7.524], [1.754, 5.787, 7.625], [6.083, 5.442, 6.824], [5.575, 8.423, 13.176], [7.565, 6.552, 11.052], [0.398, 6.431, 8.334], [9.341, 2.633, 6.306], [6.223, 4.524, 10.329], [3.717, 2.578, 10.075], [2.081, 8.043, 5.61], [0.166, 2.857, 7.208], [4.703, 9.292, 6.201], [3.036, 3.983, 9.716], [6.062, 10.117, 6.712], [10.09, 9.16, 5.301], [2.961, 4.906, 11.01], [6.029, 2.026, 8.828], [2.68, 5.741, 12.334], [9.2, 10.286, 6.077], [0.758, 9.541, 9.599], [1.49, 3.773, 9.31], [0.206, 9.755, 11.119], [9.614, 5.577, 7.738], [9.813, 0.575, 11.399], [4.443, 1.758, 11.262], [9.733, 2.498, 9.636], [6.267, 6.156, 8.267], [4.05, 6.491, 12.659], [4.55, 5.86, 6.358], [1.36, 9.917, 12.204], [10.116, 6.56, 5.37], [7.469, 5.895, 6.051], [5.995, 3.833, 6.828], [8.076, 2.392, 7.286], [6.356, 0.562, 9.45], [3.656, 8.937, 11.529], [9.087, 5.544, 6.162], [8.84, 1.534, 10.559], [3.85, 4.76, 8.528], [9.937, 8.372, 11.501], [2.202, 4.749, 13.503], [5.255, 7.199, 10.499], [0.078, 6.89, 11.453], [6.465, 2.39, 7.31], [7.846, 2.511, 11.356], [0.322, 6.475, 9.903], [8.059, 5.979, 12.555], [7.616, 4.706, 17.546], [8.193, 0.702, 19.447], [4.688, 0.504, 21.69], [8.18, 1.766, 23.268], [2.963, 9.861, 20.056], [0.927, 5.788, 19.579], [3.084, 3.383, 18.439], [6.426, 2.917, 23.697], [4.34, 7.423, 18.637], [6.292, 8.591, 18.39], [9.926, 4.352, 22.166], [10.082, 9.778, 19.938], [4.688, 5.754, 21.684], [9.933, 0.475, 23.643], [1.177, 0.509, 21.685], [4.682, 7.013, 23.266], [0.442, 0.501, 15.156], [8.602, 6.96, 17.567], [9.936, 8.167, 23.695], [8.184, 8.482, 21.882], [4.685, 8.481, 21.877], [9.781, 6.992, 19.766], [1.069, 4.238, 15.485], [4.681, 1.766, 23.268], [3.154, 9.184, 16.354], [4.932, 5.801, 19.628], [6.361, 9.868, 20.086], [7.401, 6.317, 15.973], [2.738, 2.021, 19.84], [1.178, 1.766, 23.267], [5.688, 5.429, 15.684], [1.177, 3.233, 21.876], [1.18, 7.017, 23.262], [9.866, 1.772, 19.28], [1.362, 7.527, 18.484], [6.354, 3.111, 17.813], [6.437, 0.476, 23.64], [4.68, 3.228, 21.874], [2.93, 5.724, 23.628], [9.933, 9.604, 22.169], [8.176, 5.759, 21.685], [2.929, 4.347, 22.163], [8.178, 3.232, 21.878], [1.172, 5.757, 21.682], [7.64, 1.409, 17.366], [2.911, 4.893, 19.968], [6.532, 4.536, 20.034], [9.866, 8.431, 18.265], [4.521, 2.045, 18.062], [2.93, 8.164, 23.694], [1.628, 10.499, 17.888], [4.738, 0.763, 19.613], [9.902, 4.53, 19.989], [6.431, 5.724, 23.642], [4.019, 7.019, 15.263], [6.43, 8.166, 23.699], [2.922, 8.816, 18.29], [6.436, 9.599, 22.171], [8.188, 0.508, 21.687], [1.041, 0.831, 19.62], [8.23, 5.656, 19.352], [6.429, 4.351, 22.168], [1.287, 4.558, 17.884], [9.928, 2.918, 23.695], [2.93, 0.475, 23.636], [8.182, 7.014, 23.27], [2.929, 2.916, 23.694], [4.738, 4.526, 18.124], [6.537, 1.888, 19.577], [1.183, 8.484, 21.872], [9.927, 5.725, 23.638], [2.934, 9.6, 22.169], [9.915, 10.284, 15.702], [1.281, 3.764, 16.742], [1.858, 2.53, 16.957], [4.798, 9.918, 18.127], [2.288, 0.45, 15.886], [3.355, 1.063, 12.199], [7.536, 0.672, 16.192], [2.233, 4.618, 14.842], [3.18, 9.754, 14.04], [6.227, 0.406, 15.642], [6.657, 7.006, 19.555], [8.593, 0.195, 15.513], [10.167, 9.16, 16.432], [4.028, 1.33, 15.394], [3.382, 4.764, 15.585], [4.391, 5.736, 15.484], [5.335, 1.542, 15.647], [4.804, 8.792, 15.009], [6.35, 8.025, 16.375], [8.104, 9.515, 18.287], [5.9, 2.733, 15.922]]}, "structure_after_r2SCAN": {"cell_angstrom": [10.5, 10.5, 29.0], "elements": "O O Si O O O O Si Si O O Si O O O Si O O Si Si Si O O Si O O O Si O O Si Si O O O O O Si Si O O O Si Si O O Si O O Si O O O O O O O O O Si O Si Si O O O O Si Si O O Si O Hf O Hf O Hf Hf O O Hf Hf O O O O Hf O O O O O O O Hf O Hf O Hf O Hf O O Hf O O Hf O O O Hf O Hf O O O O O Hf O O O Hf O O O O Hf Hf O Hf Hf Hf O O O Hf O O O O O Hf B B O O Zr O B B O O O O O O O B B Zr O O O", "tags": "011101000101001110010010000011001100010010101110111010100001101011110111112211121121222211222112111112122111222222221111121112121221121222211222111111111111111111111", "positions_angstrom": [[2.293, 9.936, 7.277], [7.924, 0.454, 9.781], [4.838, 7.911, 11.791], [1.614, 6.905, 12.15], [10.026, 10.475, 7.482], [9.761, 5.772, 12.162], [7.614, 9.796, 6.173], [3.198, 8.731, 6.682], [0.568, 2.601, 8.75], [5.396, 0.556, 10.731], [9.346, 1.275, 5.385], [2.973, 10.0, 12.459], [1.461, 1.271, 8.758], [9.196, 4.045, 5.517], [5.39, 2.826, 12.126], [6.411, 6.14, 9.933], [8.129, 6.632, 13.952], [6.15, 9.936, 8.329], [1.002, 10.329, 8.176], [6.697, 3.62, 11.599], [3.392, 6.002, 7.559], [3.493, 7.612, 7.835], [7.329, 4.598, 12.712], [0.441, 7.893, 5.882], [5.853, 1.203, 6.367], [0.282, 7.858, 7.524], [1.754, 5.787, 7.625], [6.083, 5.442, 6.824], [5.781, 8.552, 12.955], [7.655, 6.539, 10.984], [0.398, 6.431, 8.334], [9.341, 2.633, 6.306], [6.215, 4.56, 10.341], [3.707, 2.588, 10.129], [2.081, 8.043, 5.61], [0.166, 2.857, 7.208], [4.703, 9.292, 6.201], [3.039, 3.991, 9.722], [6.062, 10.117, 6.712], [10.09, 9.16, 5.301], [2.98, 4.968, 10.974], [6.029, 2.026, 8.828], [2.815, 5.841, 12.288], [9.2, 10.286, 6.077], [0.753, 9.546, 9.601], [1.494, 3.766, 9.321], [0.228, 9.758, 11.129], [9.614, 5.577, 7.738], [9.808, 0.561, 11.415], [4.466, 1.775, 11.301], [9.739, 2.487, 9.641], [6.267, 6.156, 8.267], [4.189, 6.611, 12.504], [4.55, 5.86, 6.358], [1.411, 9.945, 12.182], [10.116, 6.56, 5.37], [7.469, 5.895, 6.051], [5.995, 3.833, 6.828], [8.076, 2.392, 7.286], [6.361, 0.566, 9.45], [3.706, 9.003, 11.412], [9.087, 5.544, 6.162], [8.844, 1.525, 10.562], [3.85, 4.76, 8.528], [9.991, 8.359, 11.532], [2.486, 4.856, 13.503], [5.384, 7.319, 10.377], [0.168, 6.894, 11.446], [6.465, 2.39, 7.31], [7.847, 2.516, 11.342], [0.399, 6.501, 9.897], [8.174, 5.962, 12.46], [8.134, 4.484, 17.419], [8.758, 0.49, 19.344], [5.26, 0.261, 21.572], [8.752, 1.523, 23.15], [3.527, 9.606, 19.939], [1.487, 5.527, 19.467], [3.661, 3.13, 18.32], [6.998, 2.674, 23.579], [4.905, 7.166, 18.512], [6.888, 8.348, 18.28], [10.498, 4.108, 22.048], [10.656, 9.525, 19.832], [5.26, 5.511, 21.566], [10.505, 0.232, 23.525], [1.749, 0.266, 21.567], [5.254, 6.77, 23.148], [0.923, 0.274, 15.114], [8.983, 6.828, 17.493], [10.508, 7.924, 23.577], [8.756, 8.239, 21.764], [5.257, 8.238, 21.759], [10.329, 6.73, 19.6], [1.524, 4.061, 15.449], [5.253, 1.523, 23.15], [3.666, 8.955, 16.263], [5.489, 5.554, 19.512], [6.945, 9.645, 19.968], [7.8, 6.201, 15.863], [3.313, 1.766, 19.714], [1.75, 1.523, 23.149], [6.108, 5.264, 15.682], [1.749, 2.99, 21.758], [1.751, 6.774, 23.144], [10.443, 1.533, 19.205], [1.932, 7.261, 18.395], [6.902, 2.856, 17.601], [7.009, 0.232, 23.522], [5.252, 2.985, 21.756], [3.502, 5.481, 23.51], [10.505, 9.36, 22.051], [8.748, 5.516, 21.567], [3.501, 4.104, 22.045], [8.75, 2.989, 21.76], [1.744, 5.514, 21.564], [8.246, 1.204, 17.169], [3.482, 4.638, 19.856], [7.094, 4.307, 19.938], [10.407, 8.192, 18.165], [5.071, 1.769, 17.904], [3.502, 7.921, 23.576], [2.15, 10.231, 17.79], [5.302, 0.516, 19.478], [10.447, 4.299, 19.881], [7.003, 5.481, 23.524], [4.607, 6.945, 15.02], [7.002, 7.922, 23.581], [3.484, 8.55, 18.18], [7.008, 9.356, 22.053], [8.76, 0.265, 21.569], [1.613, 0.574, 19.518], [8.753, 5.415, 19.225], [7.001, 4.108, 22.05], [1.824, 4.233, 17.829], [10.5, 2.675, 23.577], [3.502, 0.232, 23.518], [8.754, 6.771, 23.152], [3.501, 2.672, 23.576], [5.309, 4.251, 18.029], [7.102, 1.661, 19.391], [1.754, 8.24, 21.754], [10.499, 5.482, 23.52], [3.505, 9.356, 22.051], [10.468, 9.94, 15.613], [1.82, 3.507, 16.647], [2.471, 2.293, 16.77], [5.366, 9.662, 18.024], [2.765, 0.212, 15.794], [3.419, 1.058, 12.278], [8.138, 0.387, 16.059], [2.621, 4.607, 14.808], [3.309, 9.569, 13.974], [6.851, 0.139, 15.501], [7.196, 6.773, 19.478], [9.138, -0.234, 15.429], [10.791, 8.807, 16.3], [4.67, 0.797, 15.206], [3.78, 4.769, 15.526], [4.849, 5.672, 15.377], [5.922, 1.216, 15.48], [5.254, 8.8, 14.877], [6.793, 7.897, 16.257], [8.687, 9.335, 18.166], [6.366, 2.458, 15.737]]}, "run_times": ["melt and quench of 2 cells with the learned potential PET-MAD, 64 runs (165 atoms): 2,003 to 8,393 s each on 4 vCPUs (AMD EPYC, Intel Xeon).", "r²SCAN relaxation, 128 runs (165 atoms): 113 to 844 s each on 16 vCPUs (AMD EPYC, Intel Xeon).", "HSE06 single point, 4 runs (165 atoms): 447 to 680 s each on 16 vCPUs (AMD EPYC, Intel Xeon)."]}